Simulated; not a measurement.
{"series": "Exchange of Cl in MCp2Cl2 with NH3, in the gas", "what_changes": "the central atom, M", "about": "These values are gathered from the members' own records, and the series may have further members that aren't given here. A pair of members is compared in the methods that have both. The methods disagree on it if two put it in opposite orders, each by more than any stated margin, and it's otherwise too close to tell if one is within that margin. Signs are counted likewise. A percentage is null where the mean size is within the margin. Agreement between methods doesn't show that they're right.", "quantities": [{"quantity": "the reaction's enthalpy at 298 K, in kJ/mol", "methods_and_checks": ["Single points, in Gaussian bases, on PBE0-D3(BJ) structures, with shared vibrational and spin–orbit terms. CCSD(T) is in a triple-zeta basis, with MP2's correction to quadruple zeta. A member may never have been made. The check that follows covers only the members that are marked as within it. On 30 measured exchange enthalpies (nearly all the mean, per ligand, of replacing all of a centre's halides, methyls or hydrides with HF or water), ωB97M-V is off by a mean of 5 kJ/mol (11%), and passes the marks that were set beforehand."], "members": [{"member": "TiCp2Cl2", "ωB97M-V": 81.4, "PBE0-D3(BJ)": 85.2, "r²SCAN-D4": 82.6, "ωB97M(2)": 85.4, "CCSD(T)": 79.2}, {"member": "ZrCp2Cl2", "ωB97M-V": 96.8, "PBE0-D3(BJ)": 100.3, "r²SCAN-D4": 97.3, "ωB97M(2)": 98.0, "CCSD(T)": 94.9}, {"member": "HfCp2Cl2", "ωB97M-V": 92.4, "PBE0-D3(BJ)": 95.1, "r²SCAN-D4": 90.9, "ωB97M(2)": 92.3, "CCSD(T)": 90.5}], "agreement": {"margin": 4.0, "all methods": {"on_each_member's_sign": {"agree": 3, "disagree": 0}, "on_each_pair's_order": {"agree": 3, "disagree": 0}}, "PBE0-D3(BJ) against ωB97M-V": {"on_each_member's_sign": {"agree": 3, "disagree": 0}, "on_each_pair's_order": {"agree": 3, "disagree": 0}, "mean_difference": 3.33, "mean_absolute_difference_as_percent_of_the_mean_size": 3.7, "mean_absolute_difference_in_changes_between_members_as_percent_of_their_mean_size": 7.1}, "r²SCAN-D4 against ωB97M-V": {"on_each_member's_sign": {"agree": 3, "disagree": 0}, "on_each_pair's_order": {"agree": 3, "disagree": 0}, "mean_difference": 0.0667, "mean_absolute_difference_as_percent_of_the_mean_size": 1.2, "mean_absolute_difference_in_changes_between_members_as_percent_of_their_mean_size": 17.5}, "ωB97M(2) against ωB97M-V": {"on_each_member's_sign": {"agree": 3, "disagree": 0}, "on_each_pair's_order": {"agree": 3, "disagree": 0}, "mean_difference": 1.7, "mean_absolute_difference_as_percent_of_the_mean_size": 2.0, "mean_absolute_difference_in_changes_between_members_as_percent_of_their_mean_size": 26.6}, "CCSD(T) against ωB97M-V": {"on_each_member's_sign": {"agree": 3, "disagree": 0}, "on_each_pair's_order": {"agree": 3, "disagree": 0}, "mean_difference": -2.0, "mean_absolute_difference_as_percent_of_the_mean_size": 2.2, "mean_absolute_difference_in_changes_between_members_as_percent_of_their_mean_size": 1.9}}}]}